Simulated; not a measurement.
{"formula": "TaV4W5", "space_group": "P4/mmm", "property": "relaxed structure and formation energy", "method": {"name": "r²SCAN", "program": "dft", "known_error": "On alloys and other crystals with few anions or none in our tests, it missed measured formation enthalpies by 0.05 eV per atom and volumes by 1.5% on average. Its competing phases and elements may have used any of our builds. Put on one zero, their energies agreed within 0.13 meV per atom in nine of ten, but about one magnetic run in fifty ended in another state."}, "notes": ["A learned potential took the relaxation's first steps, and DFT finished it. No distortion of lower symmetry was looked for, except any that an order of spins or orbitals brings, so the crystal may be unstable against one.", "The values with spin–orbit coupling rest on a further run, with no atom moved. All the others leave it out.", "The hull is built from a list of measured and predicted phases of these elements, in the same method. Most of those were relaxed by a learned potential and then loosely by DFT, which in a few left the potential's cell as it was.", "In our tests the cohesive energies of 22 transition metals missed by 0.4 eV per atom on average, and a compound carries its elements' errors in proportion.", "The states at the Fermi level are averaged over about 0.1 eV.", "A label such as V1 counts that element's sites, in the structure's order.", "The formation energy is relative to bcc Ta, bcc V and bcc W.", "Our list of phases has no other structure of this formula, so none was compared."], "values": {"formation_energy_eV_per_atom": -0.064, "energy_above_hull_meV_per_atom": 54, "cohesive_energy_eV_per_atom": 6.71, "band_gap_eV": 0.0, "states_at_fermi_level_per_eV_per_atom": 0.81, "unenhanced_sommerfeld_coefficient_mJ_per_K2_per_mol_of_atoms": 1.9, "density_g_per_cm3": 14.52, "volume_Å3_per_atom": 14.91, "magnetic_order": "none", "formation_energy_with_spin_orbit_eV_per_atom": -0.055, "band_gap_with_spin_orbit_eV": 0.0, "states_at_fermi_level_with_spin_orbit_per_eV_per_atom": 0.84, "dimensions_of_bonding": 3, "is_polar": false, "nearest_neighbours_Å": {"V–W": 2.66, "Ta–W": 2.77}, "neighbours": {"Ta": "8 W at 2.77 Å, 4 Ta at 3.10 Å and 2 V at 3.18 Å", "V1": "8 W (4 at 2.66 and 4 at 2.68 Å), 5 V (1 at 3.05 and 4 at 3.10 Å) and 1 Ta at 3.18 Å", "V2": "8 W (4 at 2.66 and 4 at 2.67 Å) and 6 V (1 at 3.04, 1 at 3.05 and 4 at 3.10 Å)", "W1": "8 V at 2.67 Å and 6 W (2 at 3.03 and 4 at 3.10 Å)", "W2": "4 V at 2.66 Å, 4 Ta at 2.77 Å and 6 W (1 at 3.04, 4 at 3.10 and 1 at 3.37 Å)", "W3": "8 V (4 at 2.66 and 4 at 2.68 Å) and 6 W (1 at 3.03, 1 at 3.04 and 4 at 3.10 Å)"}, "lowest_mixture_of_other_formulas": [{"formula": "VW2", "space_group": "I4/mmm", "share_of_atoms": 0.55, "formation_energy_eV_per_atom": -0.096, "structure_is_from": "OQMD"}, {"formula": "Ta2V3W", "space_group": "R-3m", "share_of_atoms": 0.3, "formation_energy_eV_per_atom": -0.171, "structure_is_from": "Alexandria"}, {"formula": "V4W5", "space_group": "C2/m", "share_of_atoms": 0.15, "formation_energy_eV_per_atom": -0.09, "structure_is_from": "OQMD"}], "energy_above_that_mixture_meV_per_atom": 54}, "structure": {"cell": {"a": 3.101, "c": 15.51}, "sites": [["Ta", "1a", 0, 0, 0], ["V", "2g", 0, 0, 0.2053], ["V", "2g", 0, 0, 0.4021], ["W", "1d", 0.5, 0.5, 0.5], ["W", "2h", 0.5, 0.5, 0.1087], ["W", "2h", 0.5, 0.5, 0.3045]], "relaxed_in": "r²SCAN", "before_relaxation": {"source": "a calculated one from the Alexandria database", "space_group": "P4/mmm", "cell": {"a": 3.117, "c": 15.627}, "sites": [["Ta", "1a", 0, 0, 0], ["V", "2g", 0, 0, 0.2054], ["V", "2g", 0, 0, 0.4022], ["W", "1d", 0.5, 0.5, 0.5], ["W", "2h", 0.5, 0.5, 0.1086], ["W", "2h", 0.5, 0.5, 0.3044]]}}, "notes_on_the_results": {"notes": ["No lower state came from starting with parallel or opposed spins."]}, "run_times": {"relaxation_and_ground_state": ["The learned potential PET-OMat, first guess at the structure, which DFT may not use (10 atoms): 10 s on 4 vCPUs (AMD EPYC).", "r²SCAN single point, 9 runs (10 atoms): from 8 s (256 k-points, light settings) to 27 s (256 k-points, spin-polarised, light settings) on 4 vCPUs, summing to 2.5 min.", "r²SCAN single point, 2 runs (20 atoms, 128 k-points, spin-polarised, light settings): 13 to 15 s each on 16 vCPUs (AMD EPYC).", "r²SCAN relaxation, 2 runs (10 atoms, 4 steps): 9 s (288 k-points) and 12 s (576 k-points) on 16 vCPUs (AMD EPYC).", "r²SCAN single point with band energies (10 atoms, 324 k-points, bands at 162 k-points): 8 s on 16 vCPUs (AMD EPYC).", "r²SCAN single point with density of states (10 atoms, 162 k-points, 1,296-point k-mesh for the density of states): 23 s on 4 vCPUs (AMD EPYC).", "r²SCAN+SOC single point with density of states (10 atoms, 162 k-points, 1,296-point k-mesh for the density of states): 24 s on 16 vCPUs (AMD EPYC).", "Together these used 34 vCPU-minutes."]}}